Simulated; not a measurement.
{"formula": "SrPd(SO4)2", "space_group": "R-3", "property": "magnetic ground state among collinear orders", "method": {"name": "r²SCAN", "program": "dft", "known_error": "On insulators without a U in our tests, it told rightly whether a magnet has a net moment or is an antiferromagnet in 124 of 135, missed measured ordered moments by 0.4 μB on average, and gave an order to 9 of 22 that really have none. Its competing phases and elements may have used any of our builds. Put on one zero, their energies agreed within 0.13 meV per atom in nine of ten, but about one magnetic run in fifty ended in another state."}, "notes": ["The moments are spins alone, and a site's is that within a sphere whose radius is about 0.4 of its atom's shortest bond.", "A label such as O2 counts that element's sites, in the structure's order.", "The nearest spins form triangles, whose three spins can't all be opposed. So a non-collinear order, which this search leaves out, may be lower."], "caution": "Some of these results are doubtful; see the notes after them.", "structure": {"cell": {"a": 4.862, "c": 21.516}, "sites": [["Sr", "3a", 0, 0, 0], ["Pd", "3b", 0, 0, 0.5], ["S", "6c", 0, 0, 0.2504], ["O", "6c", 0, 0, 0.3193], ["O", "18f", 0.0142, 0.2971, 0.7707]], "relaxed_in": "r²SCAN", "starting_structure": "a calculated one from the Alexandria database"}, "values": {"magnetic_order": "antiferromagnetic", "kind_of_order_is_decided_in_this_method": true, "net_moment_μB_per_formula_unit": 0.0, "site_moments_μB": {"Pd": [1.41, -1.41], "O2": [0.05, -0.05]}, "list_of_orders": [{"order": "the ground state's order (spins opposed in 2/3 of the Pd–Pd pairs at 4.86 Å and 1/3 at 7.70 Å)", "energy_meV_per_magnetic_atom": -1.0}, {"order": "spins opposed in 2/3 of the Pd–Pd pairs at 4.86 Å and 2/3 at 7.70 Å", "energy_meV_per_magnetic_atom": -1.0}, {"order": "spins opposed in none of the Pd–Pd pairs at 4.86 Å and all at 7.70 Å", "energy_meV_per_magnetic_atom": 0.0}, {"order": "parallel spins", "energy_meV_per_magnetic_atom": 0}]}, "ground_state": {"method": "r²SCAN", "program": "dft", "energy_above_hull_meV_per_atom": 39}, "notes_on_the_results": {"notes": ["By their coarse meshes of k-points, the list's energies can be several meV off.", "Spins are opposed in 2/3 of the Pd–Pd pairs at 4.86 Å. The spins form alternating (101) layers, 4.1 Å apart.", "This is the lowest state found from five collinear starts. The list's distances and energies, per Pd, are from rougher runs with fewer k-points, on the structure relaxed from parallel spins. With the full k-points, and relaxed only where that promised a gain, this state lies 1.0 meV per Pd below parallel spins. Relaxing this order promised next to no gain, so its structure is the one to which the parallel start relaxed. The list leaves out the state without moments, which lies at +1039.", "Without a U, the gap in r²SCAN of a compound with moments on an open d shell can be several times too narrow."]}}